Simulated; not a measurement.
{"formula": "Ba3Tb2P4S16", "space_group": "Pbcn", "property": "the gap and the moments in a hybrid functional", "method": {"name": "a hybrid functional, starting from the crystal as relaxed in r²SCAN", "program": "dft", "settings": {"hybrid": "r2SCAN0"}, "run_in": "r²SCAN0", "as_run": ["The DFT code calculated the crystal as relaxed in r²SCAN, with no atom moved, in r²SCAN0, which has 25% exact exchange at every range, with the rest of exchange and correlation from r²SCAN."], "in_general": "Bands and any moments are made self-consistent in the hybrid from the ground state's magnetic order, with atoms held and without spin–orbit coupling. The less a crystal screens, the more exact exchange it needs. In our tests against 125 nonmagnetic solids' measured gaps, HSE06 was mostly nearer where PBE0 gave under 5 eV, which averaged 0.5 too wide. PBE0 was nearer above. Beyond 6.5 eV both fell short. The DFT code gives the levels and the moments, and our own scripts find the band edges among them.", "caveats": ["The 4f electrons of Tb are held in the core, so these bands lack their levels, some of which may really lie inside a gap.", "Our PAW files hold the 4f electrons of Tb in the core, as those of a trivalent ion, so its 4f moments and levels are left out unless a method treats that shell by name."]}, "notes": ["The DFT code calculated the crystal as relaxed in r²SCAN, with no atom moved, in r²SCAN0, which has 25% exact exchange at every range, with the rest of exchange and correlation from r²SCAN.", "The 4f electrons of Tb are held in the core, so these bands lack their levels, some of which may really lie inside a gap."], "values": {"band_gap_by_r²SCAN0_in_eV": 4.32}, "structure": {"cell": {"a": 19.291, "b": 10.359, "c": 12.725}, "sites": [["Ba", "4c", 0, 0.1171, 0.25], ["Ba", "8d", 0.2272, 0.2107, 0.6082], ["Tb", "8d", 0.0735, 0.372, 0.8875], ["P", "8d", 0.1028, 0.4956, 0.1399], ["P", "8d", 0.131, 0.0625, 0.9515], ["S", "8d", 0.017, 0.388, 0.0996], ["S", "8d", 0.0322, 0.1192, 0.9147], ["S", "8d", 0.0688, 0.3204, 0.6691], ["S", "8d", 0.1467, 0.0695, 0.1119], ["S", "8d", 0.1498, 0.1151, 0.3943], ["S", "8d", 0.152, 0.4342, 0.2691], ["S", "8d", 0.1677, 0.4945, 0.5147], ["S", "8d", 0.1918, 0.2076, 0.8865]], "relaxed_in": "r²SCAN", "starting_structure": "a measured one from the Crystallography Open Database"}, "notes_on_the_results": {"notes": ["Band gap (r²SCAN0): 4.32 eV, indirect, from Γ to a point near k = (0.06, 0.19, 0.21). At their nearest, the two edges' k-points lie 0.16 Å⁻¹ apart. The least direct gap is 4.34 eV, at a point near k = (0, 0, 0.17). r²SCAN's own gap is 2.73 eV, and its least direct gap is 2.74 eV. Here k is in the reciprocal axes of the conventional cell."]}, "run_times": {"this_calculation": ["r²SCAN0 single point with band energies (100 atoms, 2 k-points, bands at 2 k-points): 66 min on 32 vCPUs (AMD EPYC)."]}}